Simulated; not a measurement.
{"formula": "HoIr2", "space_group": "Fd-3m", "property": "relaxed structure and ground state", "method": {"name": "optB88-vdW", "program": "VASP 6.6.1", "in_general": "The crystal is relaxed with density functional theory in VASP, a plane-wave PAW code, using optB88-vdW, a nonlocal van der Waals functional, with spin. DFT starts from a learned potential's guess (PET-MAD or PET-OMat) where that lies near the starting structure, and from the starting structure too where the guess goes far. A few collinear magnetic orders are tried wherever a moment survives, and the relaxation keeps the starting symmetry unless such an order lowers it. All this is at 0 K, for perfectly ordered crystals, without zero-point energy, spin–orbit coupling or a Hubbard U. VASP gives the energies, forces and stresses, and our own optimiser moves the atoms and the cell, with the stress corrected for the finite cutoff.", "caveats": ["Holding 4f in the core can leave false steps in formation energy against La and Lu, which keep it in the valence. We haven't measured them in optB88-vdW. A frozen 4f shell overstates the lanthanides' contraction. In our r²SCAN tests against measured cells, insulators' volumes were typically 2% too large with Pr or Nd and 1 to 2% too small with Dy to Tm, against 0.5% too large with Y, La or Lu.", "Our PAW files hold the 4f electrons of Ho in the core, as those of a trivalent ion, so its 4f moments and levels are left out unless a method treats that shell by name."]}, "notes": ["Ho is calculated as trivalent, with its 4f electrons held in the core, so their moment and levels are left out.", "Holding 4f in the core can leave false steps in formation energy against La and Lu, which keep it in the valence. We haven't measured them in optB88-vdW. A frozen 4f shell overstates the lanthanides' contraction. In our r²SCAN tests against measured cells, insulators' volumes were typically 2% too large with Pr or Nd and 1 to 2% too small with Dy to Tm, against 0.5% too large with Y, La or Lu."], "values": {"volume_Å3_per_atom": 17.97, "density_g_per_cm3": 16.92, "formation_energy_eV_per_atom": -0.887, "band_gap_eV": 0.0, "magnetic_order_without_4f_moments": "none"}, "structure": {"origin_choice": 2, "cell": {"a": 7.556}, "sites": [["Ho", "8a", 0.125, 0.125, 0.125], ["Ir", "16d", 0.5, 0.5, 0.5]], "relaxed_in": "optB88-vdW", "starting_structure": "a measured one from the Crystallography Open Database", "before_relaxation": {"space_group": "Fd-3m", "origin_choice": 2, "cell": {"a": 7.503}, "sites": [["Ho", "8a", 0.125, 0.125, 0.125], ["Ir", "16d", 0.5, 0.5, 0.5]]}}, "measured": ["Measured at an unlisted temperature: a = 7.503 Å (Felcher and Koehler, Physical Review 131, 1518, 1963; COD 1523599). The relaxed volume is 2.1% larger."], "notes_on_the_results": {"notes": ["Relaxed HoIr₂: space group Fd-3m, 6 atoms in the primitive cell, 17.97 Å³ per atom, 16.92 g/cm³", "Neighbours: Ho has 12 Ir at 3.13 Å and 4 Ho at 3.27 Å. Ir has 6 Ir at 2.67 Å and 6 Ho at 3.13 Å [icosahedron].", "Formation energy: −0.887 eV per atom, from hcp Ho (space group P6_3/mmc) and fcc Ir (space group Fm-3m).", "Magnetism: no moments. No lower state came from starting with parallel or opposed spins. Ho's 4f moment is left out, since its 4f electrons are held in the core.", "Band gap (optB88-vdW): none, so it is a metal. The density of states at the Fermi level, averaged over about 0.1 eV, is 0.52 per eV per atom."]}, "run_times": {"this_calculation": ["VASP, optB88-vdW single point, 9 runs (6 atoms): from 22 s (6×6×6 k-mesh, light settings) to 77 s (6×6×6 k-mesh, spin-polarised, light settings) on 16 vCPUs, summing to 6.7 min.", "The learned potential PET-OMat, finite-difference Hessian to precondition DFT's relaxation (6 atoms): 7 s on 4 vCPUs (Intel Xeon).", "VASP, optB88-vdW relaxation (6 atoms, 6×6×6 k-mesh, 3 steps): 63 s on 16 vCPUs (Intel Xeon).", "VASP, optB88-vdW single point with band energies (6 atoms, 432 k-points, bands at 45 k-points): 47 s on 16 vCPUs (Intel Xeon).", "Together these used 2.3 vCPU-hours."]}}